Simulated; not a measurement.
{"what": "The passage of one Hf atom through graphene with a single C vacancy.", "series": ["Metals through graphene with a single C vacancy (the metal changes)", "Hf through openings in graphene (the opening changes)"], "method": "Plane-wave PAW DFT in our DFT code, with a smooth cutoff about 390 eV, Gaussian smearing of 0.05 eV, a dipole correction and a search for lower electronic states at each minimum and top. Structures, and every value that names no other method, are from r²SCAN+rVV10 on a shifted 2×2 k-mesh, at its own lattice constant. The values of HSE06+rVV10, rev-vdW-DF2, RPBE are single points at those structures, and not their own minima or saddles. HSE06's rVV10 has our DFT code's own fitted damping. RPBE has no dispersion. Each value under energies includes the change that r²SCAN+rVV10 gave on a shifted 4×4 k-mesh. The periodic cell is neutral, with one guest, and the sheet free-standing, with no substrate, metal film or field. Energies are static, with no zero-point or thermal terms, and with collinear spin and no spin–orbit coupling.", "search": "The learned potential PET-MAD-S 1.6 proposed the structures: it dropped the atom on up to ten spots of each face (or of one, where they're alike) and put it at 16 random places in the sheet, all within 2.3 Å of the defect's middle, and relaxed 15 ways through, of which 1 had its minima relaxed in DFT. The minima and tops given here were then relaxed in r²SCAN+rVV10, with every atom free and the cell fixed, the tops by a climbing elastic band. The atom was also dropped into the widest channel in r²SCAN+rVV10 itself. The path is the lowest over all those hops, which may be joined through copies by symmetry. Hops that looked far lower than the highest weren't climbed. No path was tried on which the atom stays behind in place of one of the sheet's, so a lower route may exist.", "lab_check": "The barriers are unchecked, as we found no measured one for a metal's passage through a known opening. Against related measurements, mostly on supported sheets or bulk crystals, r²SCAN+rVV10 missed two of our marks. Taking a top under the free atom's energy plus 0.3 eV as passable, it gave 4 of 5 reported outcomes (3 of them inferred with DFT's help), but not the only one that was blocked, Au at bilayer silica. For K on graphene it gave a binding 46% (0.46 eV) stronger, and a height just over 7% lower, than those on graphite, against marks of 25% and 7%. It met our marks on 6 bond lengths in graphene's holes (1.2% off on average; 4 are EXAFS fits of N-doped carbon powders) and on adatoms' sites and magnetism (5 of 6 right, but not Co's site).", "known_errors": "The search can miss a lower path or minimum. A second one, with other random starts and twice the effort, moved 5 of 58 random cases' barriers by over 0.1 eV: one down by 0.4 eV (53%), and four up by 8 to 14%. Another learned potential led DFT to a barrier over 0.1 eV lower in 2 of 27 (by 4 to 5%), and to such a deeper minimum in 1 of 28 (by 7% of its binding). Cells about twice as large moved 10 barriers by 0.05 eV on average (1.5% of their mean, but 45% of the smallest), and their binding energies by up to 7%, though the cases that depend most on the k-mesh weren't among them. In 4 cases VASP, on the same structures, differed by up to 0.02 eV in the barrier (at most 8%) and up to 0.13 eV in the binding energy (29% of that one).", "definitions": "A minimum counts if the guest has pulled none of the sheet's atoms from its place and lies within 3.1 Å of the defect's axis, or else only where no other was found. A landing is the lowest such one that an atom dropped from that side relaxed into, which can lie within the sheet, or at which the proposed paths stopped at over 0.5 Å from the middle on that side, if the way from there has the same top. A barrier is the path's top over that landing, so it leaves out the energy to get away again afterwards. The binding energy is the free atom's and the empty sheet's, less that of the deepest minimum that counts, which needn't lie on the path. A height is over the sheet's middle plane, as that lies about the atom. The solid metal is hcp Hf.", "empty_sheet": {"cell": "C71", "unstrained_lattice_constant_A": 2.455, "faces_are_alike": true, "widest_straight_channel_radius_to_the_nuclei_A": 1.4, "buckling_A": 0.01, "cell_moment_muB": {"r²SCAN+rVV10": 2.0, "HSE06+rVV10": 2.0, "rev-vdW-DF2": 1.86, "RPBE": 1.96}, "work_function_of_the_upper_face_eV": 4.51, "about": "This is the lowest form that was found from starts near the plain cut. One whose atoms have hopped to other sites could be lower.", "largest_move_as_the_opening_relaxed_A": 0.2}, "free_atom_moment_muB": {"r²SCAN+rVV10": 2.0, "HSE06+rVV10": 2.0, "rev-vdW-DF2": 2.0, "RPBE": 2.0}, "outcome": "In r²SCAN+rVV10 the opening holds the atom 7.2 eV more tightly than the perfect sheet does, so getting away costs more than passing.", "energies": {"barrier_from_above_eV": {"r²SCAN+rVV10": 5.13, "HSE06+rVV10": 5.29, "rev-vdW-DF2": 5.14, "RPBE": 4.95}, "binding_energy_eV": {"r²SCAN+rVV10": 8.84, "HSE06+rVV10": 9.02, "rev-vdW-DF2": 8.74, "RPBE": 7.91}, "top_over_the_free_atom_eV": {"r²SCAN+rVV10": -3.71, "HSE06+rVV10": -3.73, "rev-vdW-DF2": -3.59, "RPBE": -2.97}, "deepest_minimum_over_the_solid_metal_eV": {"r²SCAN+rVV10": -2.15}, "top_over_the_solid_metal_eV": {"r²SCAN+rVV10": 2.98}, "deepest_minimum_over_an_adatom_on_the_perfect_sheet_eV": {"r²SCAN+rVV10": -7.2, "HSE06+rVV10": -7.4, "rev-vdW-DF2": -7.12, "RPBE": -7.03}, "top_over_an_adatom_on_the_perfect_sheet_eV": {"r²SCAN+rVV10": -2.07, "HSE06+rVV10": -2.1, "rev-vdW-DF2": -1.98, "RPBE": -2.08}}, "agreement": {"barrier_from_above": "The 4 functionals span 0.34 eV (7% of r²SCAN+rVV10's value), and agree on the sign.", "binding_energy": "The 4 functionals span 1.11 eV (13% of r²SCAN+rVV10's value), and agree on the sign.", "top_over_the_free_atom": "The 4 functionals span 0.76 eV (20% of r²SCAN+rVV10's value), and agree on the sign."}, "rates": {"about": "log₁₀ of the passages a second of an atom at the upper landing, by Arrhenius's law with an assumed, and not calculated, attempt frequency of 10¹³ per second. It leaves out getting away on the far side, and the atom's leaving by easier ways.", "at_100_C": {"r²SCAN+rVV10": -56.3, "HSE06+rVV10": -58.4, "rev-vdW-DF2": -56.4, "RPBE": -53.9, "spread_in_decades": 4.6}, "at_400_C": {"r²SCAN+rVV10": -25.4, "HSE06+rVV10": -26.6, "rev-vdW-DF2": -25.5, "RPBE": -24.1, "spread_in_decades": 2.5}}, "landing_from_above": {"height_A": 1.52, "nearest_neighbours_A": {"C": [2.02, 2.02, 2.02]}, "guest_hirshfeld_moment_muB": 0.0, "guest_bader_charge_e": 1.73, "largest_move_of_a_sheet_atom_A": 0.67, "cell_moment_muB": {"r²SCAN+rVV10": 0.0, "HSE06+rVV10": 0.0, "rev-vdW-DF2": 0.0, "RPBE": 0.0}, "work_function_of_the_upper_face_eV": 3.37}, "top_of_the_path": {"height_A": -0.41, "nearest_neighbours_A": {"C": [1.95, 1.95, 2.0, 2.48, 2.48, 2.66, 2.67, 2.7, 2.71]}, "guest_hirshfeld_moment_muB": 0.0, "guest_bader_charge_e": 2.1, "largest_move_of_a_sheet_atom_A": 1.43, "cell_moment_muB": {"r²SCAN+rVV10": 0.0, "HSE06+rVV10": 0.0, "rev-vdW-DF2": 0.0, "RPBE": 0.0}, "work_function_of_the_upper_face_eV": 4.29, "energy_of_bending_the_sheet_alone_eV": 4.9}, "path": {"about": "From above to below, in r²SCAN+rVV10, without the finer mesh. Energies count from the landing from above, and the images' include the smearing's entropy.", "steps": [{"minimum_eV": 0.0, "height_A": 1.52, "nearest_neighbours_A": {"C": [2.02, 2.02, 2.02]}}, {"hop": "climbed", "top_eV": 5.14, "images_height_A": [1.52, 1.44, 1.3, 1.1, 0.67, -0.41, -1.39, -1.52], "images_eV": [0.0, 0.15, 0.46, 0.92, 2.18, 5.14, 0.37, 0.0], "images_cell_moment_muB": [0, 0, 0, 0, 0, 0, 0, 0]}, {"minimum_eV": 0.0, "height_A": -1.52, "nearest_neighbours_A": {"C": [2.02, 2.02, 2.02]}}], "crosses_this_far_from_the_axis_A": 0.1}, "structures": {"about": "Cartesian positions in Å, from r²SCAN+rVV10, of the guest and of 24 of the sheet's atoms about its way.", "cell": [[14.728, 0.0, 0.0], [-7.364, 12.755, 0.0], [0.0, 0.0, 14.0]], "empty": ["C 1.19 -0.51 0.00", "C -1.14 1.99 0.00", "C 0.15 1.29 0.00", "C -1.18 3.46 0.00", "C 1.15 -1.98 0.00", "C 2.40 -2.75 0.00", "C 2.46 0.05 0.00", "C 3.68 -0.68 0.00", "C 1.28 2.10 0.00", "C 2.53 1.46 0.00", "C 0.02 4.21 0.00", "C 1.25 3.53 0.00", "C 3.66 -2.09 0.00", "C 3.73 2.15 0.00", "C -3.73 -0.74 0.00", "C -3.72 -2.15 0.00", "C -2.50 -2.86 0.00", "C -2.50 -0.04 0.00", "C -1.37 -0.79 0.00", "C -3.65 2.10 0.00", "C -2.43 1.38 0.00", "C 0.00 -4.21 0.00", "C -1.28 -2.15 0.00", "C -0.02 -2.79 0.00"], "landing_from_above": ["Hf 0.00 0.00 1.88", "C 1.35 -0.78 0.59", "C -1.24 2.17 0.32", "C 0.00 1.55 0.59", "C -1.24 3.57 0.08", "C 1.26 -2.16 0.32", "C 2.47 -2.85 0.07", "C 2.50 -0.01 0.32", "C 3.71 -0.71 0.07", "C 1.24 2.17 0.33", "C 2.47 1.43 0.28", "C 0.00 4.26 0.01", "C 1.24 3.57 0.08", "C 3.69 -2.13 0.01", "C 3.68 2.13 0.07", "C -3.71 -0.71 0.07", "C -3.69 -2.13 0.01", "C -2.47 -2.85 0.07", "C -2.50 -0.01 0.32", "C -1.35 -0.78 0.59", "C -3.68 2.13 0.07", "C -2.47 1.43 0.28", "C 0.00 -4.25 0.07", "C -1.26 -2.16 0.32", "C 0.00 -2.85 0.27"], "top_of_the_path": ["Hf 0.00 -0.09 -0.87", "C 1.75 -0.84 -1.28", "C -1.24 2.13 0.06", "C 0.00 1.50 0.34", "C -1.25 3.55 0.07", "C 1.38 -2.15 -0.83", "C 2.50 -2.85 -0.26", "C 2.64 -0.03 -0.50", "C 3.77 -0.72 -0.06", "C 1.24 2.13 0.06", "C 2.49 1.39 -0.16", "C 0.00 4.24 0.12", "C 1.24 3.55 0.06", "C 3.72 -2.14 -0.05", "C 3.70 2.12 0.03", "C -3.77 -0.72 -0.06", "C -3.73 -2.14 -0.05", "C -2.50 -2.85 -0.26", "C -2.64 -0.03 -0.50", "C -1.75 -0.84 -1.28", "C -3.70 2.12 0.04", "C -2.49 1.39 -0.16", "C 0.00 -4.20 -0.38", "C -1.38 -2.15 -0.82", "C 0.00 -2.80 -0.78"]}, "run_times": ["relaxation with r²SCAN+rVV10 in our DFT code (2 atoms): 4 s on 8 vCPUs (AMD EPYC).", "starting structures, relaxed by the learned potential PET-MAD-S 1.6 (71 atoms): 60 s on 4 vCPUs (AMD EPYC).", "r²SCAN+rVV10 relaxations in our DFT code, with searches for lower electronic states, 17 runs (71 to 72 atoms): 144 to 320 s each on 16 vCPUs (AMD EPYC, Intel Xeon).", "a search for resting places and paths, by the learned potential PET-MAD-S 1.6 (72 atoms): 597 s on 8 vCPUs (Intel Xeon).", "r²SCAN+rVV10 climbing elastic band in our DFT code, with a search for lower electronic states at its top (72 atoms): 625 s on 16 vCPUs (AMD EPYC).", "single points in our DFT code, with searches for lower electronic states, by r²SCAN+rVV10, rev-vdW-DF2, RPBE, 4 runs (1 to 72 atoms): 77 to 544 s each on 16 vCPUs (AMD EPYC).", "HSE06+rVV10 single point in our DFT code, started from r²SCAN+rVV10's, with searches for lower electronic states, 4 runs (1 to 72 atoms): 18 to 29 s each on one H200.", "single points in our DFT code, with searches for lower electronic states, by r²SCAN+rVV10 (71 atoms): 111 s on 16 vCPUs (AMD EPYC).", "r²SCAN+rVV10 relaxation of the solid metal in our DFT code (2 atoms): 21 s on 8 vCPUs (AMD EPYC)."]}